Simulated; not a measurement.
{"formula": "PdAu6Al", "space_group": "Amm2", "property": "Bader charges", "method": {"name": "r²SCAN, with Bader's analysis of the density", "program": "our DFT code", "known_error": "In our tests on over 100 crystals, our DFT code's and VASP's mean charges of an element differed by 0.01 e in the median, and by about 0.3 e at most, in perchlorates, where our DFT code's match a calculation with all the electrons."}, "notes": ["Sites are numbered by element in the order of the structure's list, and are given only where an element's atoms differ by 0.05 e or more.", "A Bader charge is not an oxidation state: in a salt it's usually smaller, and in an alloy it also counts how the atoms share the space.", "Our own script averages the atoms' charges, and gives any maximum of the density on a bond between two like atoms of a non-metal or metalloid to those atoms.", "Electrons between the atoms, as in an electride, count as an atom's unless the density has a maximum there.", "The values leave out spin–orbit coupling."], "structure": {"cell": {"a": 3.745, "b": 8.466, "c": 8.479}, "sites": [["Pd", "2a", 0, 0, 0], ["Au", "2a", 0, 0, 0.4701], ["Au", "2b", 0.5, 0, 0.7371], ["Au", "4d", 0, 0.2401, 0.2353], ["Au", "4e", 0.5, 0.2477, 0.985], ["Al", "2b", 0.5, 0, 0.2146]], "relaxed_in": "r²SCAN", "starting_structure": "a calculated one from the Alexandria database"}, "values": {"mean_charges_e": {"Pd": -0.35, "Au": -0.25, "Al": 1.86}, "charges_of_unlike_sites_e": {"Au1": -0.29, "Au2": -0.09, "Au3": -0.38, "Au4": -0.19}, "mean_basin_volumes_Å3": {"Pd": 16.8, "Au": 18.4, "Al": 7.1}}, "ground_state": {"method": "r²SCAN", "program": "our DFT code", "energy_above_hull_meV_per_atom": 43, "magnetic_order": "none"}, "run_times": {"this_property": ["Our DFT code, r²SCAN single point with Bader charges (8 atoms, 640 k-points): 51 s on 4 vCPUs (AMD EPYC)."]}}